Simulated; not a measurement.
{"formula": "Hf3Zr3CrBi2", "space_group": "P-62m", "property": "electric field gradients and quadrupole couplings", "method": {"name": "r²SCAN", "program": "dft", "known_error": "In our tests on 74 crystals, none a known magnet or with a U, 83 quadrupole couplings lay typically 10% from the measured ones, but small ones can be far off, and in four salts with nearly degenerate d orbitals Fe's Mössbauer splittings were mostly 1.6 to 3 times too large."}, "notes": ["The gradients are for atoms at rest. Vzz is the tensor's principal value of largest size. A coupling is the size of eQVzz/h, for the isotope's tabulated quadrupole moment Q (Stone, IAEA, INDC(NDS)-0833, 2021, and for Bi arXiv:2503.19488). The gradients are calculated with harder PAW data than usual, which can change the gradients at elements other than Bi by about a tenth.", "Spin–orbit coupling is left out, which can move the gradients at and beside Hf and Bi. In our tests it moved some heavy elements' by next to nothing, and Bi's in Bi₂Se₃ by over half.", "The gradients are those of the magnetic state, whose order, uneven filling of the orbitals or slight distortion can give a site a gradient or an asymmetry that the structure's symmetry forbids. Where it makes a site's atoms differ, the largest is given. An NQR line leaves out the hyperfine field of that order, which would split it.", "The remaining notes are on the crystal's structure and ground state.", "r²SCAN puts the magnetic metals Cr, Fe and Co too low in energy beside many of their compounds, so one that has been made can seem unstable, most of all where that element is among its competing phases.", "r²SCAN can give a metal moments that are too large, or that the real one lacks, and can choose the wrong order."], "caution": "Some of these results are doubtful; see the notes after them.", "values": {"sites": {"Hf": {"Vzz_1e21_V_per_m2": -6.31, "asymmetry": 0.46, "isotope": "177Hf", "quadrupole_coupling_size_MHz": 514, "highest_NQR_line_MHz": 108}, "Zr": {"Vzz_1e21_V_per_m2": -7.49, "asymmetry": 0.65, "isotope": "91Zr", "quadrupole_coupling_size_MHz": 31.9, "highest_NQR_line_MHz": 8.93}, "Cr": {"Vzz_1e21_V_per_m2": 3.65, "asymmetry": 0.0, "isotope": "53Cr", "quadrupole_coupling_size_MHz": 13.2, "highest_NQR_line_MHz": 6.61}, "Bi": {"Vzz_1e21_V_per_m2": 1.11, "asymmetry": 0.0, "Vzz_axis": "along c", "isotope": "209Bi", "quadrupole_coupling_size_MHz": 11.3, "highest_NQR_line_MHz": 1.89}}}, "structure": {"cell": {"a": 7.801, "c": 3.827}, "sites": [["Hf", "3f", 0.2356, 0, 0], ["Zr", "3g", 0.608, 0, 0.5], ["Cr", "1b", 0, 0, 0.5], ["Bi", "2c", "1/3", "2/3", 0]], "relaxed_in": "r²SCAN", "starting_structure": "a calculated one from the Open Quantum Materials Database"}, "ground_state": {"method": "r²SCAN", "program": "dft", "energy_above_hull_meV_per_atom": 2, "magnetic_order": "ferromagnetic", "kind_of_order_is_decided_in_this_method": false}, "notes_on_the_results": {"notes": ["By Löwdin's projections, Bi's p orbital along the axis of Vzz holds 1.23 electrons, and the two across it 1.26 each on average. These counts move charge from anions to cations, so they compare only between sites with like neighbours, and to about 0.03 electron. In our tests an imbalance of under 0.2 electron followed the gradient poorly.", "At Hf, Zr and Cr, a coarser mesh of k-points may change the gradient by up to a quarter, or by 0.04 × 10²¹ V/m² where it is small.", "The remaining notes are on the crystal's structure and ground state.", "The magnetic order is undecided, since the lowest states are too close to rank with confidence."]}, "run_times": {"this_property": ["r²SCAN single point with electric field gradients, 2 runs (9 atoms, spin-polarised, 800 eV cutoff): 3.5 min (1,088 k-points) and 4.8 min (2,541 k-points) on 16 vCPUs (AMD EPYC).", "r²SCAN single point (9 atoms, 624 k-points, spin-polarised): 3.5 min on 4 vCPUs (AMD EPYC).", "Together these used 2.4 vCPU-hours."]}}